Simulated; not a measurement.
{"title": "Selective deposition: the packing of a layer of hexyne [3-hexyne] on wurtzite CoO(0001) with 5.7 bridging OH per nm² (a model of cobalt's native oxide)", "series": [{"series": "Selective deposition: a layer of hexyne [3-hexyne] on each surface", "what_changes": "the surface"}, {"series": "Selective deposition: a layer of each inhibitor on wurtzite CoO(0001) with 5.7 bridging OH per nm² (a model of cobalt's native oxide)", "what_changes": "the inhibitor"}], "layer": "a layer of C₆H₁₁ from hexyne, held by C–O and C–Co bonds, in place of some of the face's H", "equation": "hexyne + H* → C₆H₁₁*", "notation": "A star marks what is bound to the surface.", "method": {"slab": "The slab was cut from the bulk crystal, with 3 bilayers, an OH across each pair of top Co, and H on half of its back's O, so that every Co is Co(II) with four bonds. The whole slab was relaxed, and its lowest bilayer then held. An anneal with a learned potential moved half of the OH to other pairs, which r²SCAN+rVV10 found lower. Its moments are opposed, in the lowest collinear order that a search found, and its lattice is kept hexagonal. For this record DFT relaxed all but the 40 held atoms of the slab's 120 (Co₄₈H₁₆O₅₆), in a periodic cell of 12.74 by 12.74 Å at 120° (1.40 nm²) that is 27.5 Å high.", "dft": "Plane-wave PAW DFT, with a cutoff of 540 eV (around which the plane waves fade out), the Γ point alone, Gaussian smearing of 0.01 eV and a dipole correction. Each gas is one molecule in a box, at the same cutoff. Structures were converged on r²SCAN+rVV10's own forces, nearly always to 0.04 eV/Å, and to 0.1 unless a doubt says otherwise, by our optimiser, in which a learned potential only chooses the next point. Each energy is then a single point with a search for lower electronic states, magnetic ones included. That search keeps the slab's magnetic order. The values in HSE06-D3(BJ), optB88-vdW and rev-vdW-DF2 are such single points on r²SCAN+rVV10's structures, and not those methods' own minima or saddles.", "form": "Its form is the product of a first reaction on the clean face: addition of the face's O–H across its C≡C bond.", "search": "Molecules were added one at a time, from 405 starts in all, which the potential PET-MAD (PET-MAD-S 1.6, learned from r²SCAN without spin), with D3(BJ) added, relaxed and ranked. In that search each took the lowest site that was left, and the earlier ones kept theirs, though DFT may have preferred other sites at each coverage. The best were also annealed from 450 K with a second learned potential. At each listed coverage DFT took a few steps from the best few of each search, and relaxed the lowest. A lower packing may exist.", "lower_forms": "In r²SCAN+rVV10, the search for a precursor's reactions on this layer found the cell with 4 molecules 0.14 eV lower and the layer with a hole 0.11 eV lower. DFT relaxed each such form, in which molecules or protons have moved. The energies below are the lowest forms', but the structures, their other properties and the run times are the first search's.", "warnings": "The optimiser's points go through the program's interface for dynamics, which can warn of a trajectory's energy whenever the search jumps to an unrelated structure. A real change of electronic state at a given structure shows against its single point, and is then listed as a doubt."}, "known_errors": ["This method's transition states missed our check against measurements: r²SCAN+rVV10 put 18 of 19, mostly of small molecules on silicon and metals, lower against the gas than experiments do, and was off by 0.38 eV on average (76% of their mean size, or 3.7 decades in a rate at 250 °C), and rev-vdW-DF2 by 0.30 eV (59%). A second check judged r²SCAN+rVV10's mean errors by pass marks that we fixed beforehand. Its measurements are mostly of small molecules, and its desorptions mostly of weakly bound ones, near 200 K. The 55 free-energy barriers to desorption from metals were 22% off, mostly too high, which passes, but is no better than guessing one value for all (rev-vdW-DF2 was 30% off, mostly too low, and misses). Without Au and Ag r²SCAN+rVV10's error is 32%, which would miss. The 31 on bare oxides and graphite were 18% off, which passes (rev-vdW-DF2 was 29% off, and misses). The 20 prefactors of desorption were 1.5 decades off, mostly too high, which only just passes, but is no better than guessing one value for all. The 16 free-energy barriers to a first reaction on metals were 26% off, mostly too low, which misses (rev-vdW-DF2 was 26% off, mostly too low, and misses). The 14 free-energy barriers to a layer's decomposition on metals were 51% off, mostly too high, which misses, and is no better than guessing one value for all (rev-vdW-DF2 was 50% off, and misses). The worst was four times too high, in a perfect layer that left its fragments no free site, and 3 more layers gave no value. The 10 chances that a precursor reacts at a collision were 4.2 decades off, too high in 8, which misses, and is no better than guessing one value for all (rev-vdW-DF2 was 4.0 decades off, too high in 8, and misses). About half of those references are our estimates from the dose that saturates a face, whereas the calculation is for its best site. The 12 chances that H₂ or CH₄ reacts at a collision with a metal were 1.6 decades off, too high in 12, which passes (rev-vdW-DF2 was 1.0 decades off, too high in 10, and passes). The 43 full layers' densities were 27% off, which misses. On metals the outcome was right for 42 of 43 molecules that react on heating, and 18 of 27 that leave whole, which misses. Another 5 of its slowest cases hadn't ended. No rate was checked for a precursor of Mo, Ru or Hf, on a native oxide, or for any precursor on a layer.", "Of 30 random early layers that were searched again, twice as hard and from another seed, 28 (nine on conductors) were compared in r²SCAN+rVV10, as the other two had since been given another form. The full layer's count changed in 10 (36%), by one molecule in seven and by two in three, so its density is rough. At the same coverage the mean energy of adding moved by 0.05 eV on average (4% of its mean size), either way. The first molecule's moved by over 0.1 eV in five, and by 0.69 eV (32%) at most.", "A real native oxide is disordered, has the metal beneath it, and is closer to Co(OH)₂ and rock-salt CoO, whose Co has six bonds. Wurtzite stands in for those because a rock-salt slab had several orbital states within about 0.1 eV, between which repeated runs differed. No Hubbard U is applied to Co.", "Every molecule takes one form, that of the first on the clean face, and counts only if it lies about as close to the face as that. Later reactions, such as further bonds to the face or cross-links, are left out, as are the barriers to adding each molecule. The cell holds a whole number of molecules, so the density comes in steps of 0.71 per nm². A real layer has disorder and gaps that so small a cell can't show.", "Energies are electronic ones, extrapolated to no smearing, with no zero-point, thermal or entropy terms and no spin–orbit coupling. They hold for this slab and coverage, and the slab's size wasn't varied for this case.", "These are calculated steps on ideal slabs, and no forecast of whether or where a film grows, even where the methods agree. A rule that we built on such steps called 22 of 50 published cases of selective deposition rightly (44%), where always saying “no selectivity” gets 25.", "On the cobalt oxide, rev-vdW-DF2 and optB88-vdW nearly close the slab's gap (to 0.1 and 0.2 eV, against 0.9 in r²SCAN+rVV10 and 2.6 in HSE06-D3(BJ)), so their values there deserve less trust. For two layers' loss by heat they put the products 0.4 to 1.1 eV (18 to 36%) below r²SCAN+rVV10's, where HSE06-D3(BJ) put them 0.3 eV above."], "coverages": {"about": "An energy of adding is the equation's, for each molecule that was added since the row before, and is negative where that is favourable. Heights are those of each molecule's top atom above the clean face's four highest heavy atoms. The hidden share and the widest opening (a circle's diameter) are of the molecules' van der Waals spheres, seen from straight above. The spacing is the mean distance to the nearest molecule's foot. Charges are Bader's, for each molecule's largest fragment. All but the energies are r²SCAN+rVV10's.", "in_order": [{"molecules": 0, "per_nm2": 0.0, "protons_on_the_face": {"O–H": 8}, "dipole_e_Å": -0.71, "cell's_moment_muB": 0.0, "levels_from_the_vacuum_eV": {"highest_filled": -4.2, "lowest_empty": -3.26}}, {"molecules": 1, "per_nm2": 0.7, "energy_of_adding_eV": {"r²SCAN+rVV10": -2.09, "rev-vdW-DF2": -1.9, "optB88-vdW": -2.04, "HSE06-D3(BJ)": -2.0}, "bonds_to_the_face": {"C–Co": {"for_each_molecule": 1.0, "mean_Å": 2.14}, "C–O": {"for_each_molecule": 1.0, "mean_Å": 1.29}}, "heights_Å": [3.1], "spacing_Å": 12.7, "hidden_share": 0.27, "widest_opening_Å": 8.0, "charge_e": 0.63, "protons_on_the_face": {"O–H": 7}, "dipole_e_Å": -0.59, "cell's_moment_muB": 0.0, "levels_from_the_vacuum_eV": {"highest_filled": -4.04, "lowest_empty": -3.07}}, {"molecules": 2, "per_nm2": 1.4, "bonds_to_the_face": {"C–Co": {"for_each_molecule": 1.0, "mean_Å": 2.13}, "C–O": {"for_each_molecule": 1.0, "mean_Å": 1.29}}, "heights_Å": [3.1, 3.5], "spacing_Å": 6.4, "hidden_share": 0.52, "widest_opening_Å": 4.6, "charge_e": 0.64, "protons_on_the_face": {"O–H": 6}, "dipole_e_Å": -0.52, "cell's_moment_muB": 0.0, "levels_from_the_vacuum_eV": {"highest_filled": -3.95, "lowest_empty": -2.96}}, {"molecules": 3, "per_nm2": 2.1, "bonds_to_the_face": {"C–Co": {"for_each_molecule": 1.0, "mean_Å": 2.15}, "C–O": {"for_each_molecule": 1.0, "mean_Å": 1.3}}, "heights_Å": [3.5, 3.9, 4.1], "spacing_Å": 5.7, "hidden_share": 0.7, "widest_opening_Å": 2.8, "charge_e": 0.63, "protons_on_the_face": {"O–H": 5}, "dipole_e_Å": -0.5, "cell's_moment_muB": 0.0, "levels_from_the_vacuum_eV": {"highest_filled": -3.9, "lowest_empty": -2.96}}, {"molecules": 4, "per_nm2": 2.8, "is": "the full layer", "bonds_to_the_face": {"C–Co": {"for_each_molecule": 0.8, "mean_Å": 2.15}, "C–O": {"for_each_molecule": 1.0, "mean_Å": 1.31}}, "heights_Å": [3.6, 4.1, 4.2, 4.3], "spacing_Å": 5.7, "hidden_share": 0.89, "widest_opening_Å": 1.8, "charge_e": 0.61, "protons_on_the_face": {"O–H": 4}, "dipole_e_Å": -0.55, "cell's_moment_muB": 0.0, "levels_from_the_vacuum_eV": {"highest_filled": -3.98, "lowest_empty": -3.02}}, {"molecules": 5, "per_nm2": 3.6, "is": "one more than the full layer", "energy_of_adding": "In r²SCAN+rVV10 it's -1.14 eV between the first search's packings, and -1.00 between the lowest forms found. What lowered one of the two cells may lower the other too, so it probably lies between those.", "bonds_to_the_face": {"C–Co": {"for_each_molecule": 0.6, "mean_Å": 2.15}, "C–O": {"for_each_molecule": 1.0, "mean_Å": 1.31}}, "heights_Å": [3.7, 3.9, 4.5, 5.6, 5.7], "spacing_Å": 4.3, "hidden_share": 0.97, "widest_opening_Å": 0.7, "charge_e": 0.59, "protons_on_the_face": {"O–H": 3}, "dipole_e_Å": -0.51, "cell's_moment_muB": 0.0, "levels_from_the_vacuum_eV": {"highest_filled": -3.91, "lowest_empty": -2.98}}]}, "full_layer": {"criterion": "By our own criterion the layer is full once further molecules would each gain over 0.5 eV less than the first, on average. That is the least limit that we use.", "molecules": 4, "per_nm2": 2.8, "count_by_each_method_among_the_listed_coverages": {"r²SCAN+rVV10": 4, "rev-vdW-DF2": 4, "optB88-vdW": 4, "HSE06-D3(BJ)": 4}}, "values": [{"quantity": "the energy of adding the first molecule", "eV": {"r²SCAN+rVV10": -2.09, "rev-vdW-DF2": -1.9, "optB88-vdW": -2.04, "HSE06-D3(BJ)": -2.0}, "agreement": "The slab's 4 methods with dispersion agree on the sign, and span 0.19 eV, or 9% of r²SCAN+rVV10's value."}, {"quantity": "the mean energy of adding a molecule, up to the full layer", "eV": {"r²SCAN+rVV10": -1.99, "rev-vdW-DF2": -1.86, "optB88-vdW": -2.03, "HSE06-D3(BJ)": -1.92}, "agreement": "The slab's 4 methods with dispersion agree on the sign, and span 0.17 eV, or 9% of r²SCAN+rVV10's value."}], "structure": {"about": "The full layer as r²SCAN+rVV10 relaxed it, in Å, without the hydrogens on carbon. The vacuum lies along +z.", "cell_in_the_plane": [[12.74, 0.0], [-6.37, 11.03]], "molecules": ["C 3.32 4.27 16.91; C 3.72 4.87 15.57; C 5.05 4.43 15.00; C 6.27 5.05 15.33; C 6.36 6.19 16.31; C 6.93 5.67 17.64", "C 1.23 8.18 16.99; C 0.96 9.32 16.01; C 2.11 9.48 15.04; C 3.16 10.37 15.33; C 3.01 11.46 16.36; C 3.37 10.99 17.77", "C -0.60 12.54 17.60; C -1.71 11.53 17.34; C -2.26 11.66 15.95; C -3.34 11.04 15.46; C -4.22 10.12 16.25; C -5.57 10.76 16.59", "C -0.88 3.16 17.03; C -1.46 3.32 15.62; C -0.91 4.53 14.91; C -1.28 5.84 15.19; C -2.53 6.17 15.97; C -2.24 7.04 17.19"], "atoms_of_the_face_that_they_are_bonded_to": "Co -1.63 4.64 12.89; Co 4.90 4.53 12.86; Co 1.64 9.96 12.98; O -0.54 6.85 14.81; O 2.61 0.20 14.19; O 7.42 4.65 14.87; O 4.33 10.32 14.78"}, "notes_on_the_results": {"doubts": ["By r²SCAN+rVV10 this form wouldn't be taken up in 100 s at 100 Pa and then stay for a second, between 100 and 300 °C, so the layer may not form."]}, "run_times": ["search for a layer's packing with the learned potential PET-MAD and D3(BJ), 6 runs (137 to 222 atoms): 404 to 1,161 s each on 32 vCPUs (AMD EPYC).", "r²SCAN+rVV10 relaxation, with the learned potential PET-MAD, given Zn for Co, choosing the steps, 3 runs (120 to 168 atoms): 350 to 1,823 s each on 16 vCPUs (AMD EPYC, Intel Xeon).", "r²SCAN+rVV10 single point, with a search for lower electronic states, 8 runs (120 to 200 atoms): 362 to 700 s each on 16 vCPUs (AMD EPYC, Intel Xeon).", "anneals by molecular dynamics, and relaxations with a learned potential, and not DFT, 5 runs (136 to 200 atoms): 75 to 155 s each on one shared H100.", "r²SCAN+rVV10 start of a relaxation, with the learned potential PET-MAD, given Zn for Co, choosing the steps, 25 runs (136 to 200 atoms): 417 to 3,287 s each on 16 vCPUs (AMD EPYC, Intel Xeon).", "r²SCAN+rVV10 relaxation of a molecule in the DFT code, with the learned potential PET-MAD choosing the steps (16 atoms): 64 s on 8 vCPUs (AMD EPYC).", "r²SCAN+rVV10 single point of a molecule in the DFT code, with a search for lower electronic states (16 atoms): 82 s on 8 vCPUs (AMD EPYC).", "search for a layer's weakest molecule with the learned potential PET-MAD and D3(BJ) (188 atoms): 221 s on 16 vCPUs (AMD EPYC).", "rev-vdW-DF2 single point, with a search for lower electronic states, 7 runs (120 to 200 atoms): 103 to 450 s each on 16 vCPUs (AMD EPYC, Intel Xeon).", "optB88-vdW single point, with a search for lower electronic states, 7 runs (120 to 200 atoms): 128 to 555 s each on 16 vCPUs (AMD EPYC, Intel Xeon).", "HSE06-D3(BJ) single point, with a search for lower electronic states (120 atoms): 35 s on one H200.", "HSE06-D3(BJ) single point, with a search for lower electronic states, 6 runs (136 to 200 atoms): 1,702 to 4,037 s each on 16 vCPUs (AMD EPYC, Intel Xeon).", "rev-vdW-DF2 single point of a molecule in the DFT code, with a search for lower electronic states (16 atoms): 60 s on 8 vCPUs (AMD EPYC).", "optB88-vdW single point of a molecule in the DFT code, with a search for lower electronic states (16 atoms): 50 s on 8 vCPUs (AMD EPYC).", "HSE06-D3(BJ) single point of a molecule in the DFT code, with a search for lower electronic states (16 atoms): 47 s on 8 vCPUs (AMD EPYC)."]}